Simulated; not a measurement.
{"formula": "Ra3Am2O5Te", "space_group": "Pmmm", "property": "effective masses", "method": {"name": "r²SCAN without spin–orbit coupling or phonons, as the bare bands' conductivity masses, averaged over each edge's carriers at 300 K", "program": "The DFT code and BoltzTraP2 26.3.1"}, "notes": ["A carrier's mass is the harmonic mean over directions.", "The distance to the next band is the least at one k-point, among the states within 0.1 eV of the edge.", "The moments are held in their order, which a real crystal may have lost at 300 K. Another order, even of nearly the same energy, can halve or double a heavy mass.", "Values are capped at 50 mₑ. A heavier mass is only rough, and the interpolation's noise can make it far too light.", "In reality an actinide's 5f bands are much changed by spin–orbit coupling and by correlation, which are left out, so the figures for any edge that is made of them are only a rough guide.", "The remaining notes are on the crystal's structure and ground state.", "Nearly all the compounds of Am and Ra from which the hull is built are copies of like elements' compounds, so a missing competing phase is likelier than usual.", "A partly filled 5f shell has several states in r²SCAN, and a calculation can end in one that is up to 0.1 eV per atom above the lowest, with another gap and another ranking of the magnetic orders. An order of the 5f electrons can distort a crystal far more here than it really does: in our tests it strained a cubic one by 3.5%. In our tests against measurement, r²SCAN bound trivalent americium too weakly, by about 0.8 eV for each Am atom, and tetravalent by 0.4. So it can make americium divalent where it really isn't.", "The ground state's moments on americium are the spins alone, without the orbital moments that spin–orbit coupling brings. In trivalent americium, the usual kind, the orbital moment cancels the spin, so americium may really have no moment.", "r²SCAN puts the filled 5f levels of americium too high and the empty ones too low, so the real gap may be much wider than r²SCAN's, as it was by 1.5 to 2 eV in our tests of three dioxides.", "r²SCAN can choose the wrong magnetic order, or give one to a crystal that really has none."], "caution": "Some of these results are doubtful; see the notes after them.", "structure": {"cell": {"a": 4.525, "b": 4.568, "c": 12.439}, "sites": [["Ra", "1a", 0, 0, 0], ["Ra", "2q", 0, 0, 0.3395], ["Am", "2t", 0.5, 0.5, 0.1771], ["O", "1f", 0.5, 0.5, 0], ["O", "2r", 0, 0.5, 0.1857], ["O", "2s", 0.5, 0, 0.2109], ["Te", "1h", 0.5, 0.5, 0.5]], "relaxed_in": "r²SCAN", "starting_structure": "a guess, made by putting other elements into another crystal's structure, with its cell estimated from like compounds, by learned potentials and a fit to DFT's volumes"}, "values": {"electron_mass_mₑ": 4.8, "electron_masses_by_direction_mₑ": {"along a": 3.0, "along b": 3.4, "along c": "over 50"}, "electron_density_of_states_mass_mₑ": 4.7, "effective_density_of_conduction_states_at_300_K_per_cm3": 2.5e+20, "distance_to_the_next_conduction_band_of_its_spin_eV": 0.08, "hole_mass_mₑ": 10, "hole_masses_by_direction_mₑ": {"along b": 3.4, "along c": "over 50", "along a": "over 50"}, "hole_density_of_states_mass_mₑ": 14, "effective_density_of_valence_states_at_300_K_per_cm3": 1.4e+21, "distance_to_the_next_valence_band_of_its_spin_eV": 0.0}, "ground_state": {"method": "r²SCAN", "program": "dft", "energy_above_hull_meV_per_atom": 4, "magnetic_order": "antiferromagnetic"}, "notes_on_the_results": {"notes": ["Electrons: 3.04 mₑ along a, 3.44 along b and 130 along c, with a harmonic mean of 4.78. Their density-of-states mass, with all bands and valleys, is 4.68 mₑ. At the edge's own wavevector, the next band of its spin lies 0.10 eV higher. Among the states within 0.1 eV of the edge, that vertical distance falls to about 0.08 eV.", "Holes: 3.43 mₑ along b, 140 along c and 340 along a, with a harmonic mean of 9.96. Their density-of-states mass, with all bands and valleys, is 14.4 mₑ. At the edge's own wavevector, the next band of its spin lies 0.11 eV lower. Among the states within 0.1 eV of the edge, that vertical distance falls to zero.", "The gap of these bands, 0.39 eV, is well under HSE06's, 2.41, so their edges may be other states than the real ones, or have other shapes.", "The magnetic cell is twice as large as the crystal's primitive cell. That folds the bands, so the next band can be the same one, brought from another wavevector.", "The remaining notes are on the crystal's structure and ground state.", "The crystal's relaxation began in space group P4/mmm with 11 atoms in the primitive cell, and didn't keep that symmetry.", "Against the structure on which the magnetic orders were first compared, the lowest one's relaxation strains the crystal by up to 2.2% and shifts atoms by up to 0.19 Å.", "The ground state's band edges weren't searched for again with spin–orbit coupling, so its gap with that may be too wide."], "on_the_method": {"known_error": "We have no test on magnets or on bands as narrow as its electrons' and holes', whose masses depend strongly on the functional, and whose real carriers often hop as small polarons."}}, "run_times": {"this_property": ["r²SCAN single point with band energies, 6 runs (22 atoms, 72 k-points, spin-polarised): from 57 s (bands at 28 k-points) to 10 min (bands at 254 k-points) on 16 vCPUs, summing to 30 min.", "BoltzTraP2, band interpolation and Boltzmann transport (22 atoms, 14 bands, 422 irreducible k-points): 8 s on 4 vCPUs (Intel Xeon).", "Together these used 8.1 vCPU-hours."]}}